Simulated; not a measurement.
{"subject": "A step of wet etching: the Ge–H bond of GeH(GeH₃)₂–H, attacked in water by Cl₂, as an oxidant, with 3 further water molecules", "context": "The cluster is a free molecule that stands for one site of germanium, with no lattice to hold it. The etchant is met in HCl with an oxidant. Clusters and etchants are crossed systematically, so this needn't be a workable etch, and one step's rate isn't a film's etch rate.", "cluster_smiles": "[GeH3][GeH:1]([GeH3])[H:2]", "etchant_smiles": "[Cl:3][Cl:4]", "numbered_atoms": "1 is the centre, 2 leaves it, and 3 or an atom like it attacks, and parts from 4. Protons on N, O, S and halogens are free to move, so the names are of the starting forms.", "total_charge": 0, "method": {"search": "A learned potential (OrbMol-v2), with a correction for the solvent that we fitted to DFT, searched at random for the complexes, intermediates and saddles, with protons passing directly or by way of the other molecules. It kept only paths on which the named etchant breaks the named bond, though a water may bind the centre too, and which leave the cluster's other bonds whole. So an attack by another of the molecules, on another bond or on a capping group may be faster. Most of that search ran on a quicker network that we taught to copy the potential, which then refined the lowest. All structures are closed shells, so no path by way of radicals, or of the solid's own electrons and holes, was searched.", "structures_and_vibrations": "B3LYP-D4 in PySCF, in a C-PCM continuum of water with SMD's radii (but at least 2 Å for metals), then converged the lowest candidates, followed each saddle downhill to both its ends by relaxations in short steps, and gave the vibrations, by differences of its forces. Its basis is def2-SVP on H to F, and def2-TZVP on heavier atoms without the main groups' f functions, with diffuse functions on N, chalcogens and halogens. Every structure, vibration and energy here is from DFT or beyond. ", "energies": "Final energies are single points by PySCF, in the def2-TZVPD basis with density fitting, in SMD's continuum of water at 25 °C, with SMD18's radii for Br and I and at least 2 Å for each metal. Elements past Kr have def2's scalar-relativistic core potentials, and there is no other relativity, no spin–orbit coupling and no counterpoise correction. The second continuum is C-PCM, with 1.2 times the van der Waals radii (1.32 Å for H, and at least 2.4 Å for metals) and no surface tensions. The values in a vacuum are on the same structures. There most ions with two or more negative charges don't bind their last electrons, which only the basis holds in. CCSD(T) is a composite estimate of its basis limit in a vacuum, with ωB97M-V's solvation energy added: Hartree–Fock in quadruple zeta, MP2's correlation extrapolated from triple and quadruple zeta (both by PySCF), and Psi4's DLPNO-CCSD(T) less its local MP2 in triple zeta, with its normal cut-offs, but for a tight one on pairs and looser ones on triples. The bases are jun-cc-pV(n+d)Z for H, B to F and Al to Cl, cc-pwCVnZ for the d block, and aug-cc-pwCVnZ less its highest diffuse shell for the heavier p block, with core potentials from Cu on. The d block's outer cores and the heavier p block's d shells are correlated, and other cores are frozen. On 14 small reactions of ours, the local approximation was 0.014 eV (0.6% of their mean size) from canonical CCSD(T) on average, and at most 0.04 eV (3%), and bound every complex a little too weakly.", "charges_and_bond_orders": "Charges, Wiberg's bond orders (both in intrinsic atomic orbitals) and frontier levels are ωB97M-V's in SMD. Atoms are numbered by their lines in that point's own structure, and angles are in degrees.", "free_energies": "A free energy adds to each method's energy the zero-point and thermal terms of a rigid rotor and harmonic oscillator, with Grimme's free-rotor entropy for soft modes, at 1 mol/L. Each state is the lowest arrangement that was found for it, with no symmetry number or entropy of conformers, so values are for one bond. Changes of conformer and of hydrogen bonds, the moves of protons away from an intermediate's centre or within the reactants' and products' complexes, and a metal's uptake of water are all taken to be fast.", "barriers_and_rates": "The barrier is the largest rise in free energy along the path, from the separate reactants, their complex, or any intermediate that is reached before that rise's top. B3LYP-D4, with estimated thermal terms, judges which minima off the path are so reached. But where such a minimum seemed deep enough to raise the barrier, and its way in lay within about 30 kJ/mol of that top, ωB97M-V at 25 °C settles it for all methods. Every method's barrier is along the path that is lowest by ωB97M-V, which needn't be its own lowest. Rates are Eyring's, with no tunnelling or recrossing. The continuum is that of pure water at 25 °C at every temperature, which is a rough stand-in for a hot or concentrated bath, and its own entropy is counted in the energy. Bringing molecules together costs a gas's entropy here, so a barrier from the separate reactants probably grows too fast with temperature, by roughly 15 kJ/mol in 100 K, and these rates give no reliable activation energy."}, "known_errors": "These calculations missed their check against measurements, in every method. On 31 measured rates of molecules in water, ωB97M-V's barriers are 13 kJ/mol (17%) off on average, which is over a hundredfold in rate. It orders 49 of 53 clearly different pairs of molecules' rates rightly, but its differences are about as far off as the measured ones are large. Against 19 etch rates of Si, Ge and their compounds, each taken as one site's barrier, it's 27 kJ/mol (30%) off, and orders only 16 of 21 clear pairs rightly, so it doesn't predict selectivities. Its 22 activation energies are 30 kJ/mol (51%) too low on average. No molecule tested an oxidation, fluoride's attack on Si, or any bond of Si or Ge but Si–O, and nothing tested HfO₂, ZrO₂, a low-k film or any III–V compound but AlN. For bonds of Ge, ωB97M-V rightly makes SiGe slower than Si in TMAH, but with a barrier 40 kJ/mol (46%) too high. That of Ge in H₂O₂ is 57 (83%) too high, which wrongly makes it slower than Si there, though it really etches far faster. The products' complex is the lowest oxidised form that was found, which may lie further steps beyond the last saddle. In our own tests, three new searches in place of the one, with an earlier and less thorough way of following them up, moved 102 barriers by 4 kJ/mol (6%) on average, 13 of them by over 10, and by at most 26. Converging and vibrating the structures again in a triple-zeta basis on every atom moved 21 smaller cases' barriers by 1.2 kJ/mol (1.4%) on average, and by at most 4. The forces leave out the grid's response. Adding it, on a finer grid, moved 34 structures' free energies by 0.3 kJ/mol on average (0.4% of a typical barrier), and by at most 3.", "separate_reactants": {"about": "The zero of every level is the cluster alone at 1 mol/L, and the etchant together with its waters at 1 mol/L, each in the continuum.", "cluster": {"centre": "Ge2", "centre's_charge": 0.15, "centre's_neighbours": [{"atoms": "Ge2–H7", "group": "H, which leaves", "length_ang": 1.546, "bond_order": 0.97, "charge": -0.08}, {"atoms": "Ge2–Ge1", "group": "GeH₃", "length_ang": 2.437, "bond_order": 0.99, "charge": 0.28, "angle_from_the_leaving_atom": 110}, {"atoms": "Ge2–Ge3", "group": "GeH₃", "length_ang": 2.437, "bond_order": 0.99, "charge": 0.28, "angle_from_the_leaving_atom": 110}, {"atoms": "Ge2–H8", "group": "H", "length_ang": 1.546, "bond_order": 0.97, "charge": -0.08, "angle_from_the_leaving_atom": 107}], "highest_filled_eV": -9.348, "lowest_empty_eV": 1.337}, "etchant_with_its_waters": {"molecules": "Cl₂ + 3 H₂O", "highest_filled_eV": -10.722, "imaginary_modes_counted_as_real_per_cm": ["30i"]}}, "mechanism": "oxidation in one step", "lowest_path_found": [{"point": "held point 1", "what": "No lower saddle was found for this part, in which Ge2–Cl6 forms, H4–O7 forms, Ge2–H4 breaks, Cl5–Cl6 breaks and H17 moves from O7 to O9. In its place this is the structure relaxed with Ge2–Cl6 held apart, from which DFT falls to the bonded side when it's let go.", "force_left_on_that_bond_eV_per_ang": 0.09, "free_energy_at_25_C_kJ_per_mol": {"ωB97M-V": 23.7, "PBE0-D3(BJ)": 24.2, "r²SCAN-D4": 33.0, "LC-ωPBE-D3(BJ)": 18.4, "ωB97M-V in C-PCM": 44.1}, "energy_without_thermal_terms_by_ωB97M-V_kJ_per_mol": -20.9, "centre": "Ge2", "centre's_charge": 0.16, "centre's_neighbours": [{"atoms": "Ge2–H4", "group": "H, which leaves", "length_ang": 1.563, "bond_order": 0.92, "charge": -0.11}, {"atoms": "Ge2–Ge1", "group": "GeH₃", "length_ang": 2.436, "bond_order": 0.99, "charge": 0.28, "angle_from_the_leaving_atom": 109}, {"atoms": "Ge2–Ge3", "group": "GeH₃", "length_ang": 2.436, "bond_order": 0.99, "charge": 0.28, "angle_from_the_leaving_atom": 108}, {"atoms": "Ge2–Cl6", "group": "Cl(Cl)", "length_ang": 3.817, "bond_order": 0, "charge": 0.01, "hydrogen_bonds_accepted": 0, "angle_from_the_leaving_atom": 11}, {"atoms": "Ge2–H13", "group": "H", "length_ang": 1.545, "bond_order": 0.97, "charge": -0.07, "angle_from_the_leaving_atom": 106}], "other_imaginary_modes_counted_as_real_per_cm": ["40i", "15i"]}, {"point": "the products' complex", "molecules": "Ge₃H₇Cl + H₃O⁺ + Cl⁻ + 2 H₂O", "free_energy_at_25_C_kJ_per_mol": {"ωB97M-V": -277.0, "PBE0-D3(BJ)": -278.4, "r²SCAN-D4": -270.4, "LC-ωPBE-D3(BJ)": -285.2, "ωB97M-V in C-PCM": -262.1}, "energy_without_thermal_terms_by_ωB97M-V_kJ_per_mol": -351.6, "centre": "Ge2", "centre's_charge": 0.35, "centre's_neighbours": [{"atoms": "Ge2–H4", "group": "H(O), which leaves", "length_ang": 5.277, "bond_order": 0, "charge": 0.41}, {"atoms": "Ge2–Ge1", "group": "GeH₃", "length_ang": 2.44, "bond_order": 0.97, "charge": 0.29}, {"atoms": "Ge2–Ge3", "group": "GeH₃", "length_ang": 2.44, "bond_order": 0.97, "charge": 0.3}, {"atoms": "Ge2–Cl5", "group": "Cl", "length_ang": 2.307, "bond_order": 0.7, "charge": -0.48, "hydrogen_bonds_accepted": 0}, {"atoms": "Ge2–H13", "group": "H", "length_ang": 1.538, "bond_order": 0.94, "charge": -0.07}]}], "barrier": {"at_25_C_kJ_per_mol": {"ωB97M-V": 23.7, "PBE0-D3(BJ)": 24.2, "r²SCAN-D4": 33.0, "LC-ωPBE-D3(BJ)": 18.4, "ωB97M-V in C-PCM": 44.1}, "range_over_the_methods_kJ_per_mol": 25.7, "that_range_as_percent_of_ωB97M-V's_barrier": 108, "by_ωB97M-V_it_runs": "from the separate reactants to held point 1", "its_parts_by_ωB97M-V_kJ_per_mol": {"energy_in_a_vacuum": 8.7, "the_continuum": -29.5, "zero_point_energy": -1.4, "thermal_enthalpy": 5.1, "minus_T_times_entropy": 40.9}, "the_same_rise_by_the_structures'_B3LYP-D4_kJ_per_mol": 34.2}, "rates": [{"celsius": 25, "barrier_by_ωB97M-V_kJ_per_mol": 23.7, "log10_of_the_rate_per_second_with_1_mol_per_L_of_etchant": {"ωB97M-V": 8.6, "PBE0-D3(BJ)": 8.6, "r²SCAN-D4": 7.0, "LC-ωPBE-D3(BJ)": 9.6, "ωB97M-V in C-PCM": 5.1}, "log10_of_the_dilute_rate_constant_from_the_separate_reactants_by_ωB97M-V_L_per_mol_s": 8.6}, {"celsius": 80, "barrier_by_ωB97M-V_kJ_per_mol": 32.5, "log10_of_the_rate_per_second_with_1_mol_per_L_of_etchant": {"ωB97M-V": 8.1, "PBE0-D3(BJ)": 8.0, "r²SCAN-D4": 6.7, "LC-ωPBE-D3(BJ)": 8.8, "ωB97M-V in C-PCM": 5.0}}], "no_reactants'_complex": "By ωB97M-V at 25 °C, the lowest that was found lies above both the separate reactants and a saddle or held point that leads on from it, so it's left out, and the path starts from the separate reactants.", "net_reaction": {"about": "That bond's reaction with the neutral reagent, between separate molecules in the continuum with no explicit water, each at 1 mol/L but for water, which is pure. The path's own products may differ from these, as by taking up water. Against eight measured equilibria, ωB97M-V's net reactions are 28 kJ/mol (109%) too favourable for the four in which HF replaces a borate's OH, and 6 (47%) off on average for the rest.", "smiles": "ClCl + [GeH3][GeH2][GeH3] >> Cl + [Cl][GeH]([GeH3])[GeH3]", "free_energy_at_25_C_kJ_per_mol": {"ωB97M-V": -261.6, "PBE0-D3(BJ)": -260.4, "r²SCAN-D4": -262.0, "LC-ωPBE-D3(BJ)": -266.7, "CCSD(T)": -261.7, "ωB97M-V in C-PCM": -255.6}, "energy_without_thermal_terms_by_ωB97M-V_kJ_per_mol": -265.4}, "starts_in_the_search": 21435, "doubts": ["Some of these results are doubtful; see the notes after them."], "series": ["Ge–H, with H or GeH₃ on the centre, in which what changes is the number of GeH₃ groups on the centre", "MH–H with two M′H₃ groups, in which what changes is the elements M and M′", "GeH(GeH₃)₂–H with each etchant"], "structures_ang": {"the separate cluster": ["Ge 0.078 -1.775 1.013", "Ge -0.942 0.286 0.205", "Ge 0.616 1.564 -1.163", "H 1.325 -1.458 1.865", "H -0.905 -2.591 1.881", "H 0.518 -2.656 -0.175", "H -2.202 -0.053 -0.624", "H -1.400 1.145 1.406", "H -0.028 2.865 -1.689", "H 1.074 0.728 -2.376", "H 1.867 1.945 -0.344"], "held point 1": ["Ge -0.853 2.347 -1.238", "Ge -0.653 0.013 -1.910", "Ge 1.541 -0.510 -2.829", "H -0.878 -0.888 -0.653", "Cl -0.895 -4.266 2.098", "Cl -0.878 -2.704 0.761", "O -0.736 0.779 2.162", "O -1.053 -1.000 4.260", "O 1.720 0.358 0.969", "H -0.927 3.236 -2.496", "H 0.379 2.767 -0.414", "H -2.122 2.583 -0.393", "H -1.769 -0.370 -2.908", "H 1.747 -2.035 -2.945", "H 2.647 0.068 -1.925", "H 1.687 0.112 -4.233", "H 0.124 0.616 1.705", "H -1.407 0.619 1.482", "H -0.334 -1.644 4.188", "H -0.920 -0.391 3.495", "H 1.747 0.870 0.145", "H 1.833 -0.561 0.680"], "the products' complex": ["Ge 1.298 0.796 1.478", "Ge 0.347 2.542 0.063", "Ge -2.034 2.437 -0.462", "H -0.725 -2.625 0.030", "Cl 0.468 4.392 1.436", "Cl 0.321 0.174 -1.972", "O 2.018 -2.136 -0.777", "O -1.685 -1.674 -0.510", "O 0.069 -3.244 0.347", "H 2.653 0.323 0.918", "H 0.332 -0.397 1.561", "H 1.516 1.364 2.896", "H 1.254 3.041 -1.074", "H -2.765 3.587 0.264", "H -2.269 2.570 -1.978", "H -2.611 1.098 0.031", "H 2.624 -1.750 -0.123", "H 1.567 -1.357 -1.195", "H -2.116 -1.155 0.189", "H -1.123 -1.021 -1.004", "H -0.071 -4.135 -0.020", "H 0.934 -2.833 -0.098"]}, "notes_on_the_results": {"doubts": ["The highest point of the climb is held point 1, and no saddle, so the barrier is only a rough one."]}, "run_times": ["search by a learned potential (OrbMol-v2) plus a model of solvation, 6 runs (11 to 22 atoms): 19 to 1,441 s each on 16 vCPUs (AMD EPYC, Intel Xeon).", "convergence of saddles, with the descents to their ends, by B3LYP-D4 in C-PCM water, in PySCF, 2 runs (22 atoms): 1,280 to 2,209 s each on 8 vCPUs (AMD EPYC).", "relaxation of the lowest candidates by B3LYP-D4 in C-PCM water, in PySCF, 5 runs (22 atoms): 397 to 4,163 s each on 8 vCPUs (AMD EPYC).", "vibrations by B3LYP-D4 in C-PCM water, in PySCF, 4 runs (11 to 22 atoms): 76 to 930 s each on 16 vCPUs (AMD EPYC).", "relaxation of the lowest candidates by B3LYP-D4 in C-PCM water, in PySCF, 5 runs (2 to 11 atoms): 12 to 129 s each on 4 vCPUs (AMD EPYC).", "vibrations by B3LYP-D4 in C-PCM water, in PySCF, 4 runs (2 to 11 atoms): 7 to 227 s each on 4 vCPUs (AMD EPYC).", "search by a learned potential (OrbMol-v2) plus a model of solvation, 2 runs (2 atoms): 9 to 12 s each on 4 vCPUs (AMD EPYC).", "def2-TZVPD single points in PySCF, in four functionals in SMD water, and in ωB97M-V also in C-PCM and a vacuum, 8 runs (2 to 22 atoms): 9 to 850 s each on 4 vCPUs (AMD EPYC, Intel Xeon)."]}